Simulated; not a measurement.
{"formula": "Na2CaP2O7", "space_group": "P-1", "property": "elastic stiffness", "method": {"name": "r²SCAN, from the stresses under strains of about 1% with the atoms relaxed, at 0 K", "program": "dft", "known_error": "In our tests of r²SCAN on semiconductors and insulators without moments, the bulk modulus was typically 6% from the measured one (167 crystals), and the shear modulus 4%, mostly too high (57)."}, "notes": ["The constants are the independent ones, in Voigt's notation, with x along a and y in the plane of a and b.", "The first three moduli are a polycrystal's, as Hill's means of Reuss's and Voigt's bounds, and they give the sound speeds and the Debye temperature. The hydrostatic bulk modulus is a single crystal's, in the limit of zero pressure. The minimum conductivity is Cahill's estimate of what vibrations alone would carry in the same solid fully disordered, at high temperature, and isn't the crystal's.", "An elastically stable crystal can still have unstable vibrations.", "The remaining notes are on the crystal's structure and ground state.", "The gap in r²SCAN is typically 20 to 30% too narrow, by our tests."], "structure": {"cell": {"a": 5.393, "b": 7.084, "c": 8.847, "alpha": 68.86, "beta": 89.38, "gamma": 89.13}, "sites": [["Na", "2i", 0.2366, 0.3695, 0.0524], ["Na", "2i", 0.27, 0.2948, 0.4844], ["Ca", "2i", 0.2339, 0.7499, 0.2172], ["P", "2i", 0.2474, 0.6179, 0.6727], ["P", "2i", 0.2914, 0.9286, 0.8102], ["O", "2i", 0.0113, 0.4473, 0.2618], ["O", "2i", 0.1592, 0.1323, 0.7488], ["O", "2i", 0.1656, 0.7695, 0.9535], ["O", "2i", 0.2722, 0.8531, 0.6563], ["O", "2i", 0.2825, 0.6294, 0.4989], ["O", "2i", 0.4329, 0.0546, 0.1639], ["O", "2i", 0.4554, 0.5021, 0.7845]], "relaxed_in": "r²SCAN", "starting_structure": "a measured one from the Crystallography Open Database"}, "values": {"bulk_modulus_GPa": 49.9, "shear_modulus_GPa": 27.8, "young_modulus_GPa": 70.3, "poisson_ratio": 0.27, "elastically_stable": true, "elastic_constants_GPa": {"C11": 100, "C12": 29.9, "C13": 29.3, "C22": 82.2, "C23": 24.0, "C33": 106, "C44": 19.8, "C55": 25.7, "C66": 37.3, "C14": -2.4, "C15": -1.8, "C16": -2.7, "C24": 12.0, "C25": -0.1, "C26": 8.5, "C34": -5.2, "C35": -2.7, "C36": 2.1, "C45": -0.6, "C46": 5.1, "C56": -8.1}, "density_g_per_cm3": 2.74, "hydrostatic_bulk_modulus_GPa": 49.3, "bulk_modulus_bounds_GPa": [49.3, 50.6], "shear_modulus_bounds_GPa": [25.2, 30.3], "universal_anisotropy_index": 1.0, "bulk_over_shear_modulus": 1.8, "young_moduli_along_x_y_z_GPa": [82.9, 60.7, 91.5], "linear_compressibilities_along_x_y_z_per_TPa": [5.49, 9.08, 5.73], "longitudinal_sound_speed_km_per_s": 5.63, "transverse_sound_speed_km_per_s": 3.18, "mean_sound_speed_km_per_s": 3.54, "debye_temperature_K": 447, "minimum_lattice_thermal_conductivity_W_per_m_K": 1.2}, "ground_state": {"method": "r²SCAN", "program": "dft", "energy_above_hull_meV_per_atom": 1, "magnetic_order": "none"}, "run_times": {"this_property": ["r²SCAN relaxation in a fixed cell for the elastic constants, 6 runs (24 atoms, 60 k-points): from 33 s (1 step) to 1.9 min (6 steps) on 4 vCPUs, summing to 6.3 min.", "r²SCAN relaxation in a fixed cell for the elastic constants, 4 runs (24 atoms, 60 k-points): from 4 s (6 steps) to 4 s (7 steps) on one H100 GPU, summing to 16 s.", "r²SCAN relaxation in a fixed cell for the elastic constants, 3 runs (24 atoms, 60 k-points): from 26 s to 33 s (both of those: 6 steps) on 16 vCPUs, summing to 88 s.", "Together these used 49 vCPU-minutes and 16 s of an H100."]}}